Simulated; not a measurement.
{"formula": "Y2PdGa12", "space_group": "P4/nbm", "property": "relaxed structure and formation energy", "method": {"name": "r²SCAN", "program": "dft", "known_error": "On alloys and other crystals with few anions or none in our tests, it missed measured formation enthalpies by 0.05 eV per atom and volumes by 1.5% on average. Its competing phases and elements may have used any of our builds. Put on one zero, their energies agreed within 0.13 meV per atom in nine of ten, but about one magnetic run in fifty ended in another state."}, "notes": ["A learned potential took the relaxation's first steps, and DFT finished it. No distortion of lower symmetry was looked for, except any that an order of spins or orbitals brings, so the crystal may be unstable against one.", "The hull is built from a list of measured and predicted phases of these elements, in the same method. Most of those were relaxed by a learned potential and then loosely by DFT, which in a few left the potential's cell as it was.", "In our tests the cohesive energies of 22 transition metals missed by 0.4 eV per atom on average, and a compound carries its elements' errors in proportion.", "The states at the Fermi level are averaged over about 0.1 eV.", "A label such as Ga1 counts that element's sites, in the structure's order.", "The formation energy is relative to hcp Y (ferromagnetic in r²SCAN, unlike the real metal; the moments lower that metal by about 40 meV per Y atom), fcc Pd (ferromagnetic in r²SCAN, unlike the real metal; the moments lower that metal by about 10 meV per Pd atom) and α-Ga.", "Our list of phases has no other structure of this formula, so none was compared."], "structure": {"origin_choice": 2, "cell": {"a": 6.034, "c": 15.263}, "sites": [["Y", "4h", 0.75, 0.25, 0.246], ["Pd", "2c", 0.75, 0.25, 0], ["Ga", "4g", 0.25, 0.25, 0.1884], ["Ga", "4g", 0.25, 0.25, 0.3462], ["Ga", "8m", 0.0003, 0.9997, 0.0904], ["Ga", "8m", 0.0827, 0.9173, 0.5695]], "relaxed_in": "r²SCAN", "before_relaxation": {"source": "a calculated one from the Alexandria database", "space_group": "P4/nbm", "origin_choice": 2, "cell": {"a": 6.14, "c": 15.302}, "sites": [["Y", "4h", 0.75, 0.25, 0.242], ["Pd", "2c", 0.75, 0.25, 0], ["Ga", "4g", 0.25, 0.25, 0.1884], ["Ga", "4g", 0.25, 0.25, 0.3478], ["Ga", "8m", 0.0001, 0.9999, 0.0906], ["Ga", "8m", 0.085, 0.915, 0.569]]}}, "values": {"formation_energy_eV_per_atom": -0.423, "energy_above_hull_meV_per_atom": 0, "cohesive_energy_eV_per_atom": 3.52, "band_gap_eV": 0.0, "states_at_fermi_level_per_eV_per_atom": 0.24, "unenhanced_sommerfeld_coefficient_mJ_per_K2_per_mol_of_atoms": 0.56, "density_g_per_cm3": 6.7, "volume_Å3_per_atom": 18.53, "magnetic_order": "none", "dimensions_of_bonding": 3, "is_polar": false, "nearest_neighbours_Å": {"Ga–Ga": 2.41, "Pd–Ga": 2.54, "Y–Ga": 3.14}, "neighbours": {"Y": "14 Ga at 3.14 to 3.38 Å", "Pd": "8 Ga at 2.54 Å [cube]", "Ga1": "5 Ga (1 at 2.41 and 4 at 2.61 Å) and 4 Y at 3.14 Å", "Ga2": "5 Ga (1 at 2.41 and 4 at 2.59 Å) and 4 Y at 3.38 Å", "Ga3": "2 Pd at 2.54 Å, 7 Ga (2 at 2.61, 1 at 2.76 and 4 at 3.02 Å) and 2 Y at 3.19 Å", "Ga4": "10 Ga at 2.55 to 3.18 Å and 1 Y at 3.16 Å"}, "shortest_distances_of_other_pairs_Å": {"Y–Pd": 3.76}, "lowest_mixture_of_other_formulas": [{"formula": "Y4Pd3Ga16", "space_group": "P4/mmm", "share_of_atoms": 0.511, "formation_energy_eV_per_atom": -0.608, "structure_is_from": "Alexandria"}, {"formula": "YGa6", "space_group": "P4/nbm", "share_of_atoms": 0.311, "formation_energy_eV_per_atom": -0.345, "structure_is_from": "the Materials Project"}, {"formula": "Ga", "share_of_atoms": 0.178}], "energy_above_that_mixture_meV_per_atom": -5}, "notes_on_the_results": {"notes": ["The relaxed crystal is itself among the listed phases, one built by analogy with a form of Sm₂PdGa₁₂.", "No moments survive from a start with parallel spins."]}, "run_times": {"relaxation_and_ground_state": ["The learned potential PET-MAD, first guess at the structure, which DFT may not use (30 atoms): 11 s on 4 vCPUs (AMD EPYC).", "r²SCAN single point, 2 runs (30 atoms): 37 s (64 k-points, light settings) and 47 s (16 k-points, spin-polarised) on 4 vCPUs (Intel Xeon).", "r²SCAN single point, 2 runs (30 atoms): 24 s (64 k-points, spin-polarised, light settings) and 31 s (192 k-points) on 16 vCPUs (Intel Xeon).", "r²SCAN relaxation (30 atoms, 72 k-points, 5 steps): 17 s on 16 vCPUs (Intel Xeon).", "r²SCAN single point with band energies (30 atoms, 100 k-points, bands at 63 k-points): 59 s on 16 vCPUs (Intel Xeon).", "Together these used 41 vCPU-minutes."]}}